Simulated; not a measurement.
{"formula": "Ca3Mg2In", "space_group": "Cmmm", "property": "orbital make-up of the electronic states", "method": {"name": "r²SCAN, with Löwdin's projections of the states", "program": "our DFT code", "known_error": "In our tests on 61 crystals, our DFT code and VASP agreed within 0.05 eV on a centre and 1 point on a share nine times in ten, but another choice of orbitals often changes a share by 10 to 60% of itself, and typically moves a centre by 0.1 eV, or by 0.3 for an early metal's d and 0.7 for a metal's p."}, "notes": ["Our DFT code projects the states on free atoms' orbitals, made orthogonal by Löwdin's method, and our own script averages over energy, so counts and shares are approximate.", "A shell's centre is the mean energy of the middle 80% of its filled states, over all its element's atoms, and its marks are the means around their 10% and 90% points. Its count includes its share of the bonds, so a formally empty shell has one too.", "Energies are from the Fermi level, and states are counted down to −17 eV. A shell may have gaps between its marks, so its centre is a mean and needn't be a level. Weight in a distant band can pull a mark far out, and the centre too.", "Densities of states are of both spins, and are converged to about 5%, except beside narrow peaks and in dips. Those at the Fermi level are averaged over about 0.1 eV, so beside a steep edge they take in its tail.", "The rest of the states lies in shells that aren't named, such as most elements' outer s, or in no orbital, as between the atoms. Most metals' empty p shells aren't projected on, so their neighbours' counts and shares take in part of that weight.", "The empty d shell of Ca is projected on for the shares, and not for the counts.", "The d shell of Ca is wide enough to take in part of the neighbours' states, so its weight at the Fermi level can be too high.", "These states are calculated without spin–orbit coupling, which would split In 5p."], "values": {"filled_shells": {"In 5s": {"electrons_per_atom": 1.7, "centre_eV": -5.16, "lower_mark_eV": -6.3, "upper_mark_eV": -2.3}, "In 5p": {"electrons_per_atom": 3.4, "centre_eV": -1.33, "lower_mark_eV": -3.1, "upper_mark_eV": -0.4}}, "states_at_the_fermi_level_per_eV_per_atom": 0.6, "mean_states_per_eV_per_atom_in_ranges_from_the_fermi_level": {"−1.5 to 0 eV": 0.61, "−0.3 to 0 eV": 0.56, "0 to 0.3 eV": 0.63, "0 to 1.5 eV": 0.56}, "shares_at_the_fermi_level_percent": {"Ca 3d": 48, "In 5p": 15, "In 5s": 1, "the rest": 37}, "states_at_the_fermi_level_per_eV_per_atom_of_its_element": {"Ca 3d": 0.57, "In 5s": 0.03, "In 5p": 0.52}}, "structure": {"cell": {"a": 5.484, "b": 16.548, "c": 3.967}, "sites": [["Ca", "2a", 0, 0, 0], ["Ca", "4i", 0, 0.3396, 0], ["Mg", "4j", 0, 0.1718, 0.5], ["In", "2c", 0.5, 0, 0.5]], "relaxed_in": "r²SCAN", "starting_structure": "a calculated one from the Alexandria database"}, "ground_state": {"method": "r²SCAN", "program": "our DFT code", "energy_above_hull_meV_per_atom": 37, "magnetic_order": "none"}, "notes_on_the_results": {"notes": ["Within 1.5 eV of the Fermi level the density of states, per eV and atom and averaged over about 0.1 eV, is highest (0.86) at −0.65 eV. Within 1.5 eV of the Fermi level it is lowest (0.39) at −1.40 eV."]}, "run_times": {"this_property": ["Our DFT code, r²SCAN single point with density of states, 2 runs (6 atoms, 441 k-points, 2,873-point k-mesh for the density of states): 16 to 19 s each on 16 vCPUs (AMD EPYC).", "Of these, the runs added for the analysis of the shells (methods run: r²SCAN) used 4.3 vCPU-minutes.", "Of these, the runs added for the analysis of the Fermi level (methods run: r²SCAN) used 5.1 vCPU-minutes.", "A calculation may also rest on runs that weren't added for it."]}}